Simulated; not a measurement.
{"material": "amorphous SiO₂/largely crystalline HfO₂ with an oxide layer of 75% V and 25% Be", "family": "dipole layers between amorphous silica and largely crystalline hafnia", "design": {"dopant": "Be", "codopant": "V", "share": 75}, "added_cations_1e14_per_cm2": {"Be": 1.81, "V": 5.44}, "method": "Learned potentials made this structure. NEP89 quenched the two films, and PET-MAD relaxed them, and then, with every mass set to 25 u, melted the middle of the stack at 5000 K, held it at 3200 K for 4.5 ps, cooled it to 1400 K in 9 ps and then to 100 K, and relaxed it. r²SCAN at 500 eV (PAW, Γ point, dipole correction) then relaxed it for up to 12 steps, towards 0.12 eV/Å. Atoms tagged 0 stayed where the potentials put them, and those tagged 2 moved as one body. The undoped stacks' and crystalline oxides' values were calculated beforehand in the DFT code, with the same PAW files. A threshold shift is the vacuum step of a blank, which is the same stack with a layer of HfO₂, less this stack's.", "check_against_measurements": "This method missed its check: for six elements, differences between mean shifts were 0.32 V off, where 0.25 was allowed and predicting no change gives 0.44. That supports a large change's direction, and not its size. The other quantities are unchecked. No measured shift was compared for Be. No measured shift was compared for V.", "limits": "There is no silicon channel, gate metal or fixed charge, and the layer was put at the interface by hand. The potentials have no explicit long-range electrostatics. PET-MAD's energies favour large dipoles more than r²SCAN's do, so it probably exaggerates differences between layers. The slab's free faces can set its gap. The melt's height is fixed by an assumed volume for each oxide, which the added thickness mostly repeats.", "note": "This is one small glass. Its step scatters from glass to glass by 0.6 to 1.2 V, depending on the layer, so only the mean of many is a prediction. A state's shares are as the DFT code divides it among the atoms, and another division would give other shares.", "zero_of_the_shifts": "The blank only adds HfO₂ to HfO₂, which should shift nothing, yet its vacuum step lies 0.26 ± 0.05 V from that of the stack with no layer, for an unknown cause. So the zero of these shifts is unsure by about that much, and those from the blank were mostly more negative than the measured ones.", "threshold_shift_of_all_cells_V": {"mean": 0.0, "standard_error": 0.072, "cells": 127, "mean_from_the_stack_with_no_layer": 0.265}, "r2SCAN": {"vacuum_step_hafnia_less_silica_eV": -1.701, "slab_gap_eV": 2.534, "highest_filled_state_shares": {"Si": 0.01, "O": 0.94, "Hf": 0.04, "V": 0.01, "Be": 0.0}, "lowest_empty_state_shares": {"Si": 0.01, "O": 0.27, "Hf": 0.02, "V": 0.7, "Be": 0.0}, "threshold_shift_V": -0.152, "largest_force_left_eV_per_angstrom": 1.157, "dopants": {"Be": {"effective_coordination_number": 3.21, "oxygen_bond_angstrom": 1.582, "share_of_its_oxygens_on_Si": 0.33, "share_of_its_oxygens_on_Hf": 0.0}, "V": {"effective_coordination_number": 3.88, "oxygen_bond_angstrom": 1.729, "share_of_its_oxygens_on_Si": 0.23, "share_of_its_oxygens_on_Hf": 0.45}}, "Si_O_Si_bridges": 43, "oxygens_on_one_Si": 10, "O_O_bonds": 0}, "structure_from_the_learned_potentials": {"cell_angstrom": [10.5, 10.5, 29.0], "elements": "Si Si Si O O O O O Si O O O O O O O O O Si O Si O O O Si O O O O O Si O Si O O Si Si O Si Si Si O O O Si O O O Si O O Si O Si Si O O O O O O O O Si O O O Si Si O Si Si Hf O O Hf Hf O Hf O O O O O O Hf O Hf O Hf Hf O O Hf Hf O O O O Hf O O Hf O O O O Hf Hf Hf O Hf O O O O O Hf O O O O O Hf O Hf Hf O Hf O O O Hf O Hf O O O O O Hf O O O O O V O O O V V V O O O V O O O O O V Be O O O Be O", "tags": "1010001100100101101101001010101101011000111101100110110100011001010110001221222122211212222212121222111211211122111121211121212211112222212111211111111111111111111111111", "positions_angstrom": [[4.695, 8.01, 11.168], [5.356, 6.507, 5.668], [5.6, 1.521, 9.017], [4.18, 5.397, 5.507], [1.628, 4.806, 5.435], [1.114, 8.47, 7.602], [4.781, 2.108, 10.298], [4.418, 3.898, 12.239], [8.049, 5.33, 5.88], [6.78, 2.412, 8.333], [0.32, 1.696, 12.703], [6.089, 2.103, 5.816], [2.906, 4.525, 7.731], [1.138, 0.699, 14.821], [0.042, 10.028, 5.803], [6.598, 0.381, 9.692], [7.951, 10.141, 11.851], [6.75, 5.894, 5.075], [2.778, 5.61, 8.914], [4.861, 6.539, 11.879], [1.043, 8.726, 6.01], [5.36, 7.991, 9.663], [2.514, 9.02, 5.451], [9.442, 9.755, 8.136], [0.229, 1.657, 9.364], [4.476, 9.098, 7.354], [3.095, 8.215, 10.955], [7.927, 3.803, 6.388], [3.021, 1.68, 12.284], [8.487, 1.21, 6.585], [0.11, 4.673, 10.163], [1.423, 1.105, 10.309], [0.017, 8.71, 8.76], [0.012, 4.898, 11.764], [3.513, 2.834, 5.794], [1.576, 1.016, 11.93], [7.902, 0.709, 10.651], [0.571, 7.324, 5.349], [4.574, 1.642, 6.167], [4.758, 7.742, 8.188], [4.423, 2.33, 11.87], [9.3, 1.074, 9.897], [5.354, 9.1, 12.109], [7.64, 2.282, 11.26], [0.358, 5.767, 5.788], [0.418, 3.222, 9.621], [0.785, 9.164, 10.058], [5.62, 6.753, 7.251], [9.351, 6.058, 8.314], [1.322, 5.662, 9.658], [9.158, 5.001, 9.501], [4.083, 9.208, 5.773], [3.749, 5.077, 10.08], [0.922, 5.993, 12.543], [9.804, 0.37, 7.007], [9.613, 7.432, 9.094], [4.896, 7.964, 5.049], [0.142, 5.61, 7.409], [4.504, 1.344, 7.772], [7.112, 7.119, 13.515], [2.475, 5.569, 12.445], [0.369, 1.413, 7.712], [4.37, 0.25, 5.35], [3.866, 5.289, 11.674], [9.456, 5.36, 5.053], [0.749, 7.483, 11.97], [3.315, 7.041, 8.354], [1.61, 8.686, 11.349], [7.121, 5.648, 14.193], [8.207, 6.273, 7.2], [3.06, 4.377, 6.108], [7.349, 2.369, 6.797], [8.705, 10.158, 16.547], [9.965, 5.184, 23.895], [6.468, 7.991, 23.95], [8.316, 9.981, 19.847], [1.218, 9.142, 23.519], [9.967, 10.434, 23.896], [8.216, 3.892, 23.524], [5.168, 8.935, 17.703], [1.217, 7.672, 22.129], [1.215, 5.148, 21.937], [2.966, 5.184, 23.891], [1.25, 1.016, 18.378], [9.601, 1.511, 16.055], [2.967, 1.308, 22.421], [10.07, 9.063, 19.823], [8.219, 9.141, 23.524], [6.464, 2.742, 23.951], [6.466, 1.305, 22.426], [1.216, 3.892, 23.519], [8.214, 2.421, 22.137], [10.105, 3.742, 20.018], [2.968, 6.558, 22.421], [8.286, 4.934, 19.734], [4.725, 10.398, 21.938], [6.428, 8.963, 19.99], [2.968, 7.994, 23.946], [4.722, 5.148, 21.939], [4.717, 3.892, 23.521], [8.318, 3.361, 18.339], [2.986, 6.226, 20.389], [1.246, 10.091, 19.876], [8.217, 7.671, 22.135], [0.232, 9.593, 16.716], [7.981, 6.157, 18.262], [8.216, 5.145, 21.941], [2.878, 2.245, 18.53], [6.591, 7.493, 18.546], [4.645, 5.073, 19.905], [4.719, 7.672, 22.133], [9.964, 1.306, 22.424], [2.992, 9.158, 19.598], [3.081, 3.766, 19.766], [3.272, 10.393, 16.332], [9.984, 6.184, 20.295], [8.216, 10.396, 21.941], [6.958, 9.068, 13.321], [6.466, 5.182, 23.898], [6.484, 0.607, 16.655], [0.078, 3.515, 14.642], [2.573, 5.931, 15.683], [1.215, 10.397, 21.937], [10.034, 2.303, 18.641], [9.97, 7.994, 23.947], [4.672, 10.174, 19.797], [4.72, 9.142, 23.522], [1.214, 2.421, 22.13], [1.179, 5.115, 19.881], [1.796, 8.425, 14.88], [6.55, 1.024, 20.194], [7.997, 8.871, 17.951], [6.468, 6.556, 22.425], [4.717, 2.423, 22.131], [9.966, 6.557, 22.422], [6.467, 10.432, 23.9], [2.968, 10.435, 23.889], [5.507, 9.341, 14.972], [2.965, 2.744, 23.945], [1.742, 6.144, 18.201], [6.663, 2.127, 18.46], [2.99, 1.114, 20.306], [9.967, 2.744, 23.948], [9.965, 1.086, 20.308], [8.354, 2.114, 13.866], [0.505, 6.112, 14.097], [10.188, 1.963, 14.437], [6.18, 3.729, 19.662], [8.227, 9.64, 14.765], [5.641, 1.815, 12.894], [1.623, 9.872, 15.743], [5.087, 10.07, 16.404], [7.176, 2.707, 12.842], [1.198, 3.537, 18.013], [3.473, 3.849, 16.901], [1.682, 9.952, 12.332], [1.674, 5.09, 16.908], [0.107, 5.305, 16.434], [6.388, 6.311, 20.281], [8.468, 5.323, 14.926], [5.093, 5.879, 17.932], [6.972, 4.4, 13.053], [4.988, 4.728, 16.574], [1.633, 6.884, 14.919], [8.439, 0.868, 18.321], [5.993, 3.487, 16.902], [4.656, 1.232, 18.346], [9.972, 5.159, 14.987], [5.728, 5.458, 15.13]]}, "structure_after_r2SCAN": {"cell_angstrom": [10.5, 10.5, 29.0], "elements": "Si Si Si O O O O O Si O O O O O O O O O Si O Si O O O Si O O O O O Si O Si O O Si Si O Si Si Si O O O Si O O O Si O O Si O Si Si O O O O O O O O Si O O O Si Si O Si Si Hf O O Hf Hf O Hf O O O O O O Hf O Hf O Hf Hf O O Hf Hf O O O O Hf O O Hf O O O O Hf Hf Hf O Hf O O O O O Hf O O O O O Hf O Hf Hf O Hf O O O Hf O Hf O O O O O Hf O O O O O V O O O V V V O O O V O O O O O V Be O O O Be O", "tags": "1010001100100101101101001010101101011000111101100110110100011001010110001221222122211212222212121222111211211122111121211121212211112222212111211111111111111111111111111", "positions_angstrom": [[4.883, 8.025, 11.174], [5.356, 6.507, 5.668], [5.644, 1.482, 9.005], [4.18, 5.397, 5.507], [1.628, 4.806, 5.435], [1.114, 8.47, 7.602], [4.907, 2.07, 10.316], [4.607, 3.9, 12.203], [8.049, 5.33, 5.88], [6.78, 2.412, 8.333], [0.563, 1.756, 12.558], [6.089, 2.103, 5.816], [2.906, 4.525, 7.731], [1.678, 0.853, 14.666], [0.042, 10.028, 5.803], [6.708, 0.376, 9.662], [8.154, 10.227, 11.819], [6.75, 5.894, 5.075], [2.828, 5.599, 8.919], [5.008, 6.534, 11.836], [1.043, 8.726, 6.01], [5.439, 7.996, 9.625], [2.514, 9.02, 5.451], [9.442, 9.755, 8.136], [0.36, 1.672, 9.351], [4.476, 9.098, 7.354], [3.279, 8.302, 10.972], [7.927, 3.803, 6.388], [3.256, 1.632, 12.277], [8.487, 1.21, 6.585], [0.176, 4.69, 10.174], [1.625, 1.123, 10.217], [0.017, 8.71, 8.76], [0.11, 4.954, 11.775], [3.513, 2.834, 5.794], [1.815, 1.026, 11.836], [8.026, 0.745, 10.592], [0.571, 7.324, 5.349], [4.574, 1.642, 6.167], [4.758, 7.742, 8.188], [4.652, 2.325, 11.9], [9.449, 1.068, 9.88], [5.654, 9.027, 12.13], [7.796, 2.334, 11.166], [0.358, 5.767, 5.788], [0.511, 3.233, 9.664], [0.866, 9.164, 10.016], [5.62, 6.753, 7.251], [9.351, 6.058, 8.314], [1.379, 5.678, 9.658], [9.218, 4.996, 9.509], [4.083, 9.208, 5.773], [3.839, 5.065, 10.047], [1.097, 6.026, 12.498], [9.804, 0.37, 7.007], [9.617, 7.432, 9.1], [4.896, 7.964, 5.049], [0.142, 5.61, 7.409], [4.504, 1.344, 7.772], [7.54, 7.134, 13.399], [2.632, 5.548, 12.393], [0.369, 1.413, 7.712], [4.37, 0.25, 5.35], [4.032, 5.279, 11.632], [9.456, 5.36, 5.053], [0.928, 7.494, 11.892], [3.315, 7.041, 8.354], [1.757, 8.715, 11.278], [7.543, 5.673, 14.078], [8.207, 6.273, 7.2], [3.06, 4.377, 6.108], [7.349, 2.369, 6.797], [9.281, 10.249, 16.407], [10.881, 5.327, 23.883], [7.384, 8.134, 23.939], [9.123, 10.139, 19.774], [2.135, 9.285, 23.508], [10.883, 10.577, 23.884], [9.132, 4.034, 23.512], [5.912, 8.922, 17.621], [2.133, 7.815, 22.117], [2.131, 5.291, 21.925], [3.882, 5.327, 23.879], [2.169, 1.197, 18.427], [10.089, 1.602, 15.899], [3.883, 1.451, 22.409], [10.91, 9.295, 19.802], [9.135, 9.284, 23.512], [7.38, 2.884, 23.94], [7.382, 1.448, 22.414], [2.132, 4.035, 23.507], [9.13, 2.564, 22.126], [11.147, 4.08, 19.624], [3.884, 6.701, 22.409], [9.329, 5.187, 19.738], [5.641, 10.54, 21.926], [7.258, 9.005, 19.994], [3.884, 8.137, 23.934], [5.638, 5.291, 21.927], [5.633, 4.035, 23.509], [8.906, 3.421, 18.76], [3.965, 6.463, 20.312], [2.085, 10.287, 19.863], [9.134, 7.814, 22.123], [0.892, 9.812, 16.612], [8.959, 6.38, 18.28], [9.132, 5.288, 21.929], [3.846, 2.468, 18.495], [7.441, 7.566, 18.531], [5.428, 5.106, 19.853], [5.635, 7.815, 22.121], [10.881, 1.449, 22.412], [3.798, 9.271, 19.689], [3.583, 4.021, 19.729], [3.831, 10.338, 16.213], [10.895, 6.504, 20.355], [9.132, 10.539, 21.929], [7.334, 9.09, 13.312], [7.382, 5.325, 23.886], [7.29, 0.602, 16.637], [0.54, 3.606, 14.475], [2.904, 5.776, 15.421], [2.131, 10.54, 21.925], [10.867, 2.416, 18.523], [10.886, 8.136, 23.935], [5.468, 10.248, 19.792], [5.636, 9.285, 23.51], [2.131, 2.564, 22.118], [2.1, 5.558, 19.879], [2.289, 8.46, 14.767], [7.383, 1.128, 20.093], [8.752, 9.023, 17.93], [7.384, 6.698, 22.413], [5.633, 2.566, 22.12], [10.882, 6.7, 22.411], [7.383, 10.575, 23.888], [3.884, 10.578, 23.878], [6.056, 9.525, 14.959], [3.881, 2.887, 23.933], [2.409, 6.167, 17.985], [7.362, 2.131, 18.283], [3.998, 1.297, 20.288], [10.883, 2.886, 23.936], [10.841, 1.356, 20.27], [8.696, 2.14, 13.765], [0.789, 6.238, 14.07], [10.646, 2.05, 14.299], [6.007, 3.371, 19.137], [8.752, 9.59, 14.676], [5.908, 1.862, 12.903], [2.222, 9.987, 15.556], [5.684, 10.162, 16.469], [7.478, 2.732, 12.792], [2.056, 3.353, 17.389], [4.504, 3.884, 16.879], [1.785, 9.971, 12.271], [2.077, 5.061, 16.73], [0.459, 5.314, 16.451], [7.29, 6.194, 20.224], [8.88, 5.31, 14.811], [6.005, 5.994, 17.957], [7.268, 4.423, 12.976], [5.938, 4.738, 16.633], [2.053, 6.921, 14.776], [9.314, 0.995, 18.229], [7.104, 3.602, 16.716], [5.344, 1.016, 18.074], [10.38, 5.231, 14.947], [6.221, 5.539, 15.107]]}, "run_times": ["melt and quench of 2 cells with the learned potential PET-MAD, 64 runs (169 atoms): 3,076 to 5,686 s each on 4 vCPUs (AMD EPYC, Intel Xeon).", "r²SCAN relaxation, 127 runs (169 atoms): 107 to 1,197 s each on 16 vCPUs (AMD EPYC, Intel Xeon).", "HSE06 single point, 4 runs (169 atoms): 589 to 665 s each on 16 vCPUs (AMD EPYC)."]}